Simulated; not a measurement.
{"formula": "CdAlAsSe", "space_group": "R3m", "property": "point defect", "of": {"defect": "Al vacancy"}, "method": {"name": "HSE06 supercell at one k-point, with the atoms held where r²SCAN+rVV10 left them after a search in PBEsol, and corrected for its size", "program": "VASP 6.6.1, with our DFT code for the band gap and the permittivities, and pydefect 0.10.1 for the correction", "known_error": "This sort of defect wasn't checked systematically, but donors' levels deeper than 0.1 eV were 0.3 eV from measured ones on average, and anion vacancies' 0.5 eV; it binds localised holes less deeply than our study in r²SCAN, by up to 2 eV in the widest gaps."}, "notes": ["At a charge of −1 or above, the vacancy's holes can bond the anions around it in many ways. So further starting structures brought those anions together, or moved one towards the empty site. The most promising new structures, if any, were also relaxed in r²SCAN+rVV10, and count where it finds them clearly lower. A still lower one isn't ruled out.", "The remaining notes are on the crystal's structure and ground state.", "The gap in r²SCAN+rVV10 is typically 20 to 30% too narrow, by our tests."], "values": {"host_band_gap_eV": 2.01, "stable_charges": [3, 1, 0, -2, -3], "transition_levels": [{"charges": "+3/+1", "above_valence_band_eV": 0.5, "below_conduction_band_eV": 1.51}, {"charges": "+1/0", "above_valence_band_eV": 0.98, "below_conduction_band_eV": 1.03}, {"charges": "0/-2", "above_valence_band_eV": null, "below_conduction_band_eV": null}, {"charges": "-2/-3", "above_valence_band_eV": 1.6, "below_conduction_band_eV": 0.41}]}, "structure": {"cell": {"a": 4.104, "c": 20.663}, "sites": [["Cd", "3a", 0, 0, 0], ["Al", "3a", 0, 0, 0.4935], ["As", "3a", 0, 0, 0.1254], ["Se", "3a", 0, 0, 0.6105]], "relaxed_in": "r²SCAN+rVV10", "starting_structure": "a calculated one, made by putting other elements into a structure from the Materials Project or the Crystallography Open Database and relaxing it with the learned potential PET-OMat"}, "ground_state": {"method": "r²SCAN+rVV10", "program": "our DFT code", "energy_above_hull_meV_per_atom": 11, "magnetic_order": "none"}, "notes_on_the_results": {"notes": ["Charges from +3 to −3 were calculated, in a supercell of 48 atoms whose images lie 11.0 Å apart. There, at one mean-value k-point, away from Γ, VASP relaxed about 39 defect structures with PBEsol, and then, with r²SCAN+rVV10, the best at each charge that the defect held. A relaxation stops, often at its first step in the second functional, once it is predicted to gain under 4 meV more in the first or 8 meV in the second, and that gain is counted. One that runs out of steps may have up to 50 meV left. The size correction (after Kumagai and Oba) uses a static permittivity of 10.0 to 10.5 by axis.", "VASP then ran HSE06 on eight of the defect's structures and on the perfect cell, with the atoms held. Those are the states that were stable in r²SCAN or might become so, and the hybrid hasn't tested any other charge. The valence-band top is the perfect cell's highest level, moved by r²SCAN's step from its k-point to the true top, and the gap of 2.0 eV is HSE06's by our DFT code.", "A hybrid can put a charge's structures and spins in another order than r²SCAN+rVV10 does, and tends to favour bonds between anions. So any other one that r²SCAN+rVV10 had relaxed was to be repeated too, if by r²SCAN+rVV10's differences of energy it would come within 0.2 eV of being stable in HSE06, or within 0.8 eV where it has more such bonds than r²SCAN+rVV10's choice. That added four runs, at a charge of 0 and −1, but none of them changes the stable states.", "As the Fermi level rises through the gap, the defect's charge goes from +3 to +1, then 0, then −2, then −3. (+3/+1) lies 0.50 eV above the valence-band top and 1.51 eV below the conduction-band bottom. It takes more than one electron at once (negative U), and there the charge +2 lies 0.37 eV higher. (+1/0) lies 0.98 eV above the valence-band top and 1.03 eV below the conduction-band bottom. (−2/−3) lies 1.60 eV above the valence-band top and 0.41 eV below the conduction-band bottom.", "At a charge of −3, its nearest Se (at first 2.42 Å away) moves about 0.2 Å inwards, and its 3 nearest As (at first 2.48 Å away) move about 0.2 Å inwards. At a charge of −2, with one unpaired electron and 67% of the atoms' spin on one As, its nearest Se (at first 2.42 Å away) moves about 0.2 Å inwards, and its 3 nearest As (at first 2.48 Å away) move by up to 0.2 Å outwards and 0.3 Å inwards. At a charge of 0, with one unpaired electron and 80% of the atoms' spin on three As and one Se, one Se atom nearby moves 2.6 Å, into the empty site, and then has 3 As at 2.56 to 2.63 Å. At a charge of +1, one Se atom nearby moves 2.4 Å, into the empty site, and then has 3 As at 2.53 to 2.55 Å. At a charge of +3, one As atom nearby moves 2.3 Å, into the empty site, and then has 1 Se at 2.43 Å and 2 As at 2.49 Å.", "With self-interaction taken out, the study in r²SCAN traps a hole 1.66 eV from the valence-band top, at a charge of −2. Methods can differ by half an eV or more on such a carrier, even on one structure.", "Where this defect's charge is +3, an atom has left its site, or a carrier lies some way off, so the defect has no clear centre. The size correction's point charge is then put at whichever of several places, among the defect's parts, makes the correction largest. One point charge describes so extended a defect only roughly, so that energy and its levels are less sure.", "At a charge of 0 and +1 it has in effect become Se on Al's site beside a vacancy of Se. At a charge of +3 it has in effect become As on Al's site beside a vacancy of As. No barrier to that change was calculated, so a plain vacancy may persist, with other levels. Only the nearest neighbours are listed, so longer bonds may be left out.", "Separate calculations, on this crystal or similar ones, suggest that, at a charge of −2 or −3, the vacancy may have a lower structure than this search found, in which an atom of another element has left its own site for the empty one. So the values that this is estimated to change most aren't given, and others may be off by some tenths of an eV. The other values and notes are for the structures that were found, which may persist behind a barrier that wasn't calculated."]}, "run_times": {"this_property": ["Our DFT code, r²SCAN single point, 2 runs (4 atoms): 6 s (108 k-points) and 7 s (400 k-points) on 4 vCPUs (Intel Xeon 6975P-C).", "Our DFT code, r²SCAN single point with band energies, 3 runs (4 atoms): from 4 s (108 k-points, bands at 3 k-points) to 10 s (108 k-points, bands at 68 k-points) on 4 vCPUs, summing to 21 s.", "Our DFT code, HSE06 single point (4 atoms, 108 k-points): 13 s on 16 vCPUs (AMD EPYC).", "Our DFT code, r²SCAN DFPT Γ-point phonons, permittivity and Born charges with their ground state (4 atoms, 196 k-points, 9×9×9 k-mesh for the density and further k-points of its own for the field's response): 78 s on 4 vCPUs (AMD EPYC).", "pydefect, finite-size charge corrections, 62 runs: 2 to 5 s each on 4 vCPUs, summing to 2.5 min.", "Its runs, timed or not, include those on the perfect crystal, and the semilocal search for the defect's structures."]}}